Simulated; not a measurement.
{"formula": "BaBPO5", "space_group": "P3_121", "property": "band gap under pressure", "method": {"name": "r²SCAN, from cells of slightly less and more volume with the shape and atoms relaxed, at 0 K", "program": "dft", "known_error": "In our tests of r²SCAN on nine mostly stiff crystals without moments, the gap's dE/d ln V was on average 1.0 eV from the measured one and its dE/dP 7 meV per GPa, though a soft crystal's error per GPa can be many times that."}, "notes": ["The remaining notes are on the crystal's structure and ground state.", "The gap in r²SCAN is typically 20 to 30% too narrow, by our tests."], "structure": {"cell": {"a": 7.136, "c": 6.996}, "sites": [["Ba", "3a", 0.3939, 0, "1/3"], ["B", "3a", 0.9068, 0, "1/3"], ["P", "3b", 0.389, 0, "5/6"], ["O", "3b", 0.9596, 0, "5/6"], ["O", "6c", 0.1391, 0.3216, 0.0368], ["O", "6c", 0.1432, 0.5702, 0.2994]], "relaxed_in": "r²SCAN", "starting_structure": "a calculated one from the Materials Project"}, "values": {"gap_slope_with_pressure_meV_per_GPa": 62.5, "gap_slope_with_log_volume_eV": -5.5, "least_direct_gap_slope_with_log_volume_eV": -5.5, "hydrostatic_bulk_modulus_GPa": 88.1}, "ground_state": {"method": "r²SCAN", "program": "dft", "energy_above_hull_meV_per_atom": 0, "band_gap_eV": 6.4, "magnetic_order": "none"}, "notes_on_the_results": {"notes": ["With 2% less and more volume (steps of 0.02 in ln V), and the shape and atoms relaxed, the pressure changes by +1.87 and −1.65 GPa, which is a bulk modulus of 88.1 GPa. Each 1% of volume changes a by 0.38% and c by 0.23%.", "The r²SCAN gap changes by +109 meV when squeezed and by −111 meV when stretched, so dE/d ln V is −5.50 eV and dE/dP is 62.5 meV per GPa.", "The gap stays direct, so the least direct gap has nearly the same slope."]}, "run_times": {"this_property": ["r²SCAN relaxation in a fixed cell, 5 runs (24 atoms, 144 k-points): from 12 s (1 step) to 29 s (6 steps) on 16 vCPUs (AMD EPYC), summing to 1.7 min.", "r²SCAN single point with band energies, 2 runs (24 atoms, 48 k-points, bands at 33 k-points): 12 to 13 s each on 16 vCPUs (AMD EPYC).", "r²SCAN single point with band energies (24 atoms, 48 k-points, bands at 20 k-points): 28 s on 4 vCPUs (AMD EPYC).", "Together these used 36 vCPU-minutes."]}}